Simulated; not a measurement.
{"title": "On MgF₂(110), one Mg atom takes 1 acac in exchange for the surface's halide", "sort": "ligand exchange", "process": "A model of a step in thermal atomic layer etching. Materials and reagents are varied systematically, so this pair needn't be a known or workable etch.", "surface": "MgF₂(110). The reacting atom is one of the top Mg atoms, chosen for its low coordination. It starts with 5 F as neighbours, of which no F is terminal.", "notation": "Each energy is that of its equation's right side less the left, so it's negative where energy is released. What isn't in square brackets is a gas. acac is acetylacetonate.", "series": [{"series": "On fluorides and fluorinated surfaces, a metal atom takes 1 acac in exchange for the surface's halide", "what_changes": "the surface", "here": "MgF₂(110)"}, {"series": "On the (110) face of a rutile difluoride, a metal atom takes 1 acac in exchange for the surface's halide", "what_changes": "the compound", "here": "MgF₂"}, {"series": "On MgF₂(110), one Mg atom takes 1 of an anionic ligand in exchange for the surface's halide", "what_changes": "the ligand", "here": "acac"}, {"series": "On MgF₂(110), one Mg atom takes one acac after another", "what_changes": "their number", "here": 1}], "method": {"slab": "The slab was cut from the crystal, at r²SCAN+rVV10's lattice, as a stoichiometric and nonpolar one whose ending the learned potential PET-MAD chose. Both its sides were relaxed in r²SCAN+rVV10 before its lowest atoms were held. For this record DFT relaxed all but the 40 held atoms of the slab's 144 (Mg₄₈F₉₆), in a periodic cell of 13.02 by 13.78 Å at 62° (1.58 nm²) that is 30 Å high.", "dft": "Plane-wave PAW DFT in our DFT code, with a cutoff of 570 eV (around which the plane waves fade out), the Γ point alone, Gaussian smearing of 0.02 eV and a dipole correction. Each gas is one molecule in a box, at the same cutoff. Structures were converged on r²SCAN+rVV10's own forces, to 0.03 eV/Å unless a doubt says otherwise, by our optimiser, in which a learned potential only chooses the next point. Each energy is then a single point with a search for lower electronic states, magnetic ones included. The values in HSE06-D3(BJ), rev-vdW-DF2, RPBE and ωB97M-V are such single points on r²SCAN+rVV10's structures, and not those methods' own minima or saddles. RPBE has no dispersion term, so can put a state that dispersion binds, as it does a large adsorbed molecule, far too high.", "search": "Each changed surface was searched with the potential PET-MAD-S 1.6, learned from r²SCAN without spin, with D3(BJ) added, in 144 to 528 relaxations from random starts, short hot dynamics, ligands placed anew and hops of anions. Only forms in which every ligand is whole and bonded to the reacting atom, and no other metal atom has moved by over 1.6 Å, were counted. Those counts include a deeper search, from new starts and with more moves of anions, for the surface without its Mg atom and 2 F. The vacancy was also searched without the limit on moves. Molecules' shapes and spins were searched with the learned potential OrbMol-v2. DFT relaxed the lowest one or few of each, and its own lowest is given. A lower form may exist.", "crystal": "The bulk crystal is MgF₂ in the space group P4_2/mnm, relaxed in r²SCAN+rVV10, with a 5×5×7 mesh of k-points."}, "known_errors": ["This sort missed our check against the temperatures at which chlorosilanes and TiCl₄ begin to etch fluoride powders, which tests only an order. Over 17 cases, the energy of an atom's whole removal from one flat face in r²SCAN+rVV10 put 28 of 38 like pairs (74%) in the measured order, where the mark was 75% and chance gives 50%. Those cases rest on seven slabs, and no other ligand or sort of surface was tested.", "A search with twice the effort and another seed led DFT to a form of one of the changed surfaces over 0.1 eV lower in 11 of 46 repeated cases (by up to 1.33 eV). Those repeats were made without any deeper search. On halides, slabs with 1.5 to 2.1 times the atoms changed 12 cases' energies by 0.076 eV on average (2.1% of their mean size), and by at most 0.22. VASP, on the same structures and where it found the same total moments, changed 26 cases' energies by 0.035 eV on average (1.3% of their mean size), and by at most 0.18. A finer k-mesh changed 24 cases' energies by 0.007 eV on average (0.2% of their mean size), and by at most 0.08.", "With two or more ligands on the atom, one search alone can miss a far lower form. ", "Molecules and crystals passed our check of the changes between like cases, against measured or tabulated enthalpies, which include the vibrations that these energies lack. r²SCAN+rVV10's mean errors, with their shares of the enthalpies' mean size, were 0.17 eV (5%) for 19 sublimations of halides, 0.10 eV (9%) for 13 gaseous dimers and adducts, 0.31 eV (33%) for 9 gas reactions that each exchange two to four F for Cl (half of it from InF₃ alone) and 0.33 eV (35%) for 4 reactions that form gaseous acetylacetonates. In the first two groups its values mostly lie above the enthalpies. On r²SCAN+rVV10's structures the four shares were 4, 8, 50 and 52% in HSE06-D3(BJ); 11, 10, 39 and 46% in rev-vdW-DF2; 43, 42, 41 and 53% in RPBE; 4, 5, 35 and 24% in ωB97M-V.", "Energies are electronic ones, extrapolated to no smearing, with no zero-point, thermal or entropy terms and no spin–orbit coupling. They hold for this slab and coverage, and the slab's size wasn't varied for this case.", "These are differences between minima. No barrier was calculated, nor any decomposition of the ligands, and each gas is the one written molecule, though some would condense or form larger ones."], "values": [{"quantity": "energy to take up the last ligand from its acid", "definition": "[the starting surface] + Hacac → [the surface with 1 acac on its Mg atom and 1 F fewer] + HF", "eV": {"r²SCAN+rVV10": -0.35, "HSE06-D3(BJ)": -0.45, "rev-vdW-DF2": -0.22, "RPBE": 0.4, "ωB97M-V": -0.45}, "agreement": "The 4 methods with dispersion agree on the sign, and span 0.23 eV, or 66% of r²SCAN+rVV10's value. RPBE, without dispersion, has the opposite sign to r²SCAN+rVV10."}, {"quantity": "energy for the atom to leave with its ligands", "definition": "[the surface with 1 acac on its Mg atom and 1 F fewer] → [the surface without its Mg atom and 2 F] + MgF(acac)", "eV": {"r²SCAN+rVV10": 5.68, "HSE06-D3(BJ)": 5.49, "rev-vdW-DF2": 4.89, "RPBE": 3.28, "ωB97M-V": 5.5}, "agreement": "The 4 methods with dispersion agree on the sign, and span 0.79 eV, or 14% of r²SCAN+rVV10's value. RPBE, without dispersion, has the same sign as r²SCAN+rVV10."}, {"quantity": "energy for the atom to leave as its plain halide", "definition": "[the starting surface] → [the surface without its Mg atom and 2 F] + MgF₂", "eV": {"r²SCAN+rVV10": 6.21, "HSE06-D3(BJ)": 5.95, "rev-vdW-DF2": 5.42, "RPBE": 4.37, "ωB97M-V": 5.95}, "agreement": "The 4 methods with dispersion agree on the sign, and span 0.79 eV, or 13% of r²SCAN+rVV10's value. RPBE, without dispersion, has the same sign as r²SCAN+rVV10."}, {"quantity": "energy of the whole removal from this site", "definition": "[the starting surface] + Hacac → [the surface without its Mg atom and 2 F] + MgF(acac) + HF", "eV": {"r²SCAN+rVV10": 5.33, "HSE06-D3(BJ)": 5.04, "rev-vdW-DF2": 4.67, "RPBE": 3.68, "ωB97M-V": 5.05}, "agreement": "The 4 methods with dispersion agree on the sign, and span 0.66 eV, or 12% of r²SCAN+rVV10's value. RPBE, without dispersion, has the same sign as r²SCAN+rVV10."}, {"quantity": "energy of the vacancy's healing", "definition": "[the surface without its Mg atom and 2 F] → [the surface without its Mg atom and 2 F, with its other metal atoms free to change sites]", "eV": {"HSE06-D3(BJ)": -0.99, "rev-vdW-DF2": -1.0, "RPBE": -0.99, "ωB97M-V": -1.03}}, {"quantity": "energy of the whole removal from the bulk crystal", "definition": "[one Mg atom's share of the bulk crystal] + Hacac → MgF(acac) + HF", "eV": {"r²SCAN+rVV10": 3.5, "HSE06-D3(BJ)": 3.33, "rev-vdW-DF2": 3.07, "RPBE": 2.34, "ωB97M-V": 3.28}, "agreement": "The 4 methods with dispersion agree on the sign, and span 0.43 eV, or 12% of r²SCAN+rVV10's value. RPBE, without dispersion, has the same sign as r²SCAN+rVV10."}, {"quantity": "energy to take up the last ligand from another reagent", "definition": "[the starting surface] + Sn(acac)₂ → [the surface with 1 acac on its Mg atom and 1 F fewer] + SnF(acac)", "eV": {"r²SCAN+rVV10": -0.57, "HSE06-D3(BJ)": -0.68, "rev-vdW-DF2": -0.48, "RPBE": -0.17, "ωB97M-V": -0.6}, "agreement": "The 4 methods with dispersion agree on the sign, and span 0.20 eV, or 35% of r²SCAN+rVV10's value. RPBE, without dispersion, has the same sign as r²SCAN+rVV10."}, {"quantity": "energy of the whole removal from this site by that reagent", "definition": "[the starting surface] + Sn(acac)₂ → [the surface without its Mg atom and 2 F] + MgF(acac) + SnF(acac)", "eV": {"r²SCAN+rVV10": 5.1, "HSE06-D3(BJ)": 4.82, "rev-vdW-DF2": 4.41, "RPBE": 3.11, "ωB97M-V": 4.9}, "agreement": "The 4 methods with dispersion agree on the sign, and span 0.69 eV, or 14% of r²SCAN+rVV10's value. RPBE, without dispersion, has the same sign as r²SCAN+rVV10."}], "notes": ["The energies of leaving and removal are to the vacancy at the atom's own site. Adding the energy of healing gives them once its neighbours have moved."], "states": {"about": "All of these are r²SCAN+rVV10's, unless a key names another method. An atom's number is its place in the cell, and a bonded neighbour is any atom within about 1.3 times the sum of the covalent radii. A slab's gap and edges are those of the whole thin slab at its k-points, surface states and underside included, so they aren't the material's own. Where a molecule has no bound empty level, its LUMO is a state of its box. The dipole is the whole cell's, and is positive where its positive end is on top. Numbers differ from state to state. Positions are those of the reacting atom, its ligands and their bonded neighbours, or of the atoms around a vacancy, with the vacuum along +z.", "each": [{"state": "the starting surface", "formula": "Mg₄₈F₉₆", "bonded_neighbours_Å": {"Mg47": "F111 1.91, F96 1.96, F128 1.96, F121 1.96, F118 1.96"}, "bonds_that_tie_it_to_the_surface_Å": {"Mg47": [1.91, 1.96, 1.96, 1.96, 1.96]}, "bader_charges_e": {"Mg47": 1.8}, "gap_eV": {"r²SCAN+rVV10": 6.8, "HSE06-D3(BJ)": 8.13}, "band_edges_from_the_vacuum_eV": {"r²SCAN+rVV10": {"highest_filled": -9.19, "lowest_empty": -2.39}, "HSE06-D3(BJ)": {"highest_filled": -10.33, "lowest_empty": -2.2}}, "dipole_e_Å": 0.01, "positions_Å": "Mg47 3.25 3.04 13.72; F96 2.03 4.55 13.90; F111 3.25 3.04 11.81; F118 4.48 1.52 13.90; F121 4.49 4.55 13.90; F128 2.03 1.52 13.91"}, {"state": "the surface with 1 acac on its Mg atom and 1 F fewer", "formula": "Mg₄₈C₅H₇O₂F₉₅", "other_starts_relaxed_by_dft_lie_higher_by_eV": [0.19, 0.19], "bonded_neighbours_Å": {"Mg47": "O150 1.94, F96 2.01, F128 2.01, F111 2.01, F118 2.02, F121 2.02"}, "bonds_that_tie_it_to_the_surface_Å": {"Mg47": [2.01, 2.01, 2.01, 2.02, 2.02]}, "ligands'_bonds_to_metal_atoms_Å": ["acac: O144–Mg34 2.03, O144–Mg36 2.03, O150–Mg47 1.94"], "rise_from_its_starting_place_Å": 0.15, "bader_charges_e": {"Mg47": 1.8, "O144": -1.39, "O150": -1.32, "sum over the ligands": -0.86}, "gap_eV": {"r²SCAN+rVV10": 3.9, "HSE06-D3(BJ)": 4.74}, "band_edges_from_the_vacuum_eV": {"r²SCAN+rVV10": {"highest_filled": -6.31, "lowest_empty": -2.41}, "HSE06-D3(BJ)": {"highest_filled": -6.78, "lowest_empty": -2.04}}, "dipole_e_Å": 0.7, "positions_Å": "Mg34 6.50 1.48 13.85; Mg36 6.50 4.59 13.86; Mg47 3.31 3.03 13.87; F96 2.03 4.58 13.86; F111 3.25 3.04 11.86; F118 4.53 1.44 13.71; F121 4.53 4.63 13.71; F128 2.03 1.49 13.85; O144 6.36 3.04 15.16; C145 6.43 3.03 16.45; C146 7.83 3.02 17.01; C147 5.36 3.02 17.31; C148 3.98 3.01 16.97; C149 2.98 2.94 18.10; O150 3.52 3.02 15.81; H151 7.85 3.05 18.10; H152 8.36 3.89 16.62; H153 8.34 2.12 16.66; H154 5.58 3.01 18.37; H155 2.96 1.92 18.48; H156 1.99 3.20 17.73; H157 3.27 3.59 18.93"}, {"state": "Hacac", "formula": "C₅H₈O₂", "bonded_neighbours_Å": {"H1": "O8 1.03"}, "bader_charges_e": {"H1": 0.65, "O8": -1.2}}, {"state": "HF", "formula": "HF", "bonded_neighbours_Å": {"H1": "F2 0.92"}, "bader_charges_e": {"H1": 0.72, "F2": -0.72}}, {"state": "the surface without its Mg atom and 2 F", "formula": "Mg₄₇F₉₄", "other_starts_relaxed_by_dft_lie_higher_by_eV": [0.09, 0.3], "bonded_neighbours_Å": {"F109": "Mg31 1.88, Mg29 1.89", "F94": "Mg47 1.87, Mg22 1.88", "F116": "Mg46 1.85, Mg34 1.88", "F125": "Mg20 1.86, Mg46 1.88", "Mg47": "F94 1.87, F131 1.89, F112 1.94, F97 2.03, F121 2.07", "Mg36": "F130 1.87, F131 1.88, F117 1.92, F119 2.04, F118 2.06", "Mg22": "F94 1.88, F127 1.89, F96 1.94, F126 1.98, F95 2.09", "Mg20": "F125 1.86, F133 1.90, F124 1.94, F126 1.99, F93 2.02"}, "gap_eV": {"r²SCAN+rVV10": 6.23, "HSE06-D3(BJ)": 7.53}, "dipole_e_Å": 0.28, "positions_Å": "Mg20 -0.02 1.34 13.72; Mg22 0.05 4.73 13.71; Mg36 6.48 4.38 13.76; Mg47 3.29 5.99 13.79; F94 1.91 4.73 13.98; F109 3.29 3.06 11.81; F116 4.62 1.34 13.96; F125 1.82 1.34 13.99"}, {"state": "MgF(acac)", "formula": "MgC₅H₇O₂F", "other_starts_relaxed_by_dft_lie_higher_by_eV": [0.0], "bonded_neighbours_Å": {"Mg1": "F2 1.76, O9 1.92, O3 1.92"}, "bader_charges_e": {"Mg1": 1.77, "F2": -0.9, "O3": -1.33, "O9": -1.33}, "homo_lumo_gap_eV": {"r²SCAN+rVV10": 3.88, "HSE06-D3(BJ)": 4.7}, "positions_Å": "Mg1 7.40 10.50 8.03; F2 6.13 11.58 7.49; O3 8.49 10.45 9.61; C4 9.39 9.59 9.87; C5 10.11 9.76 11.18; C6 9.73 8.51 9.04; C7 9.14 8.24 7.80; C8 9.59 7.05 7.00; O9 8.20 8.93 7.27; H10 10.56 10.75 11.20; H11 9.38 9.74 11.99; H12 10.87 9.01 11.35; H13 10.51 7.85 9.37; H14 8.74 6.39 6.83; H15 9.92 7.39 6.02; H16 10.39 6.50 7.49"}, {"state": "MgF₂", "formula": "MgF₂", "bonded_neighbours_Å": {"Mg1": "F3 1.74, F2 1.74"}, "bader_charges_e": {"Mg1": 1.78, "F3": -0.89}}, {"state": "the surface without its Mg atom and 2 F, with its other metal atoms free to change sites", "formula": "Mg₄₇F₉₄", "bonded_neighbours_Å": {"Mg22": "F95 1.91, F110 1.92, F120 1.97, F117 1.98, F127 1.99", "F110": "Mg22 1.92, Mg29 1.98, Mg31 1.99", "F117": "Mg46 1.95, Mg22 1.98, Mg34 2.05", "F95": "Mg22 1.91, Mg47 1.91", "F127": "Mg46 1.99, Mg22 1.99, Mg20 2.01", "F120": "Mg22 1.97, Mg47 1.97, Mg36 1.98", "Mg20": "F94 1.87, F133 1.90, F126 1.96, F93 2.01, F127 2.01", "Mg24": "F97 1.87, F128 1.90, F100 1.96, F99 2.01, F98 2.01"}, "gap_eV": {"r²SCAN+rVV10": 6.66, "HSE06-D3(BJ)": 7.96}, "dipole_e_Å": 0.46}, {"state": "Sn(acac)₂", "formula": "SnC₁₀H₁₄O₄", "bonded_neighbours_Å": {"Sn1": "O8 2.15, O22 2.15, O2 2.26, O16 2.26"}, "bader_charges_e": {"Sn1": 1.45, "O22": -1.25}}, {"state": "SnF(acac)", "formula": "SnC₅H₇O₂F", "bonded_neighbours_Å": {"Sn1": "F2 1.96, O9 2.13, O3 2.13"}, "bader_charges_e": {"Sn1": 1.44, "F2": -0.76, "O9": -1.25}}]}, "run_times": ["r²SCAN+rVV10 relaxation in our DFT code, with the learned potential PET-MAD choosing the steps, 8 runs (141 to 157 atoms): 34 to 145 s each on 16 vCPUs (AMD EPYC, Intel Xeon).", "r²SCAN+rVV10 single point in our DFT code, with a search for lower electronic states, 8 runs (141 to 157 atoms): 56 to 248 s each on 16 vCPUs (AMD EPYC, Intel Xeon).", "search for low forms with the learned potential PET-MAD and D3(BJ), 5 runs (141 to 157 atoms): 1,245 to 3,923 s each on 16 vCPUs (AMD EPYC, Intel Xeon).", "search for low forms with the learned potential PET-MAD and D3(BJ) (144 atoms): 3,133 s on 32 vCPUs (AMD EPYC).", "rev-vdW-DF2 single point in our DFT code, with a search for lower electronic states, 4 runs (141 to 157 atoms): 37 to 181 s each on 16 vCPUs (AMD EPYC, Intel Xeon).", "RPBE single point in our DFT code, with a search for lower electronic states, 4 runs (141 to 157 atoms): 31 to 80 s each on 16 vCPUs (AMD EPYC).", "HSE06-D3(BJ) single point in our DFT code, with a search for lower electronic states (144 atoms): 17 s on one H100.", "ωB97M-V single point in our DFT code, with a search for lower electronic states, 3 runs (141 to 144 atoms): 32 to 34 s each on one H200.", "HSE06-D3(BJ) single point in our DFT code, with a search for lower electronic states (157 atoms): 340 s on 16 vCPUs (AMD EPYC).", "ωB97M-V single point in our DFT code, with a search for lower electronic states (157 atoms): 3,882 s on 16 vCPUs (Intel Xeon).", "search for a molecule's low forms with the learned potential OrbMol-v2, 6 runs (2 to 29 atoms): 16 to 932 s each on 8 vCPUs (AMD EPYC).", "r²SCAN+rVV10 relaxation of a molecule in our DFT code, with the learned potential OrbMol-v2 choosing the steps, 7 runs (2 to 29 atoms): 12 to 823 s each on 16 vCPUs (AMD EPYC, Intel Xeon).", "r²SCAN+rVV10 single point of a molecule in our DFT code, with a search for lower electronic states, 5 runs (2 to 16 atoms): 31 to 156 s each on 8 vCPUs (AMD EPYC, Intel Xeon).", "rev-vdW-DF2 single point of a molecule in our DFT code, with a search for lower electronic states, 5 runs (2 to 16 atoms): 17 to 169 s each on 8 vCPUs (AMD EPYC, Intel Xeon).", "RPBE single point of a molecule in our DFT code, with a search for lower electronic states, 5 runs (2 to 16 atoms): 9 to 94 s each on 8 vCPUs (AMD EPYC, Intel Xeon).", "HSE06-D3(BJ) single point of a molecule in our DFT code, with a search for lower electronic states, 3 runs (15 to 29 atoms): 13 to 19 s each on one H200.", "ωB97M-V single point of a molecule in our DFT code, with a search for lower electronic states, 3 runs (15 to 29 atoms): 21 to 29 s each on one H200.", "HSE06-D3(BJ) single point of a molecule in our DFT code, with a search for lower electronic states, 2 runs (2 to 3 atoms): 19 to 21 s each on 8 vCPUs (AMD EPYC).", "ωB97M-V single point of a molecule in our DFT code, with a search for lower electronic states, 2 runs (2 to 3 atoms): 62 to 66 s each on 8 vCPUs (AMD EPYC).", "HSE06-D3(BJ) single point in our DFT code, with a search for lower electronic states, 2 runs (141 atoms): 14 to 17 s each on one H200.", "a run of our DFT code that needed more memory (16 atoms): 98 s on 8 vCPUs (Intel Xeon).", "r²SCAN+rVV10 single point of a molecule in our DFT code, with a search for lower electronic states, 2 runs (16 to 29 atoms): 47 to 92 s each on 16 vCPUs (AMD EPYC, AMD EPYC 9755).", "HSE06-D3(BJ) single point of a molecule in our DFT code, with a search for lower electronic states (16 atoms): 42 s on 16 vCPUs (AMD EPYC).", "ωB97M-V single point of a molecule in our DFT code, with a search for lower electronic states (16 atoms): 165 s on 16 vCPUs (Intel Xeon).", "rev-vdW-DF2 single point of a molecule in our DFT code, with a search for lower electronic states (29 atoms): 32 s on 16 vCPUs (AMD EPYC).", "RPBE single point of a molecule in our DFT code, with a search for lower electronic states (29 atoms): 17 s on 16 vCPUs (AMD EPYC).", "r²SCAN+rVV10 single point of the bulk crystal in our DFT code, with a search for lower electronic states (6 atoms): 4 s on 16 vCPUs (AMD EPYC).", "rev-vdW-DF2 single point of the bulk crystal in our DFT code, with a search for lower electronic states (6 atoms): 4 s on 16 vCPUs (AMD EPYC).", "RPBE single point of the bulk crystal in our DFT code, with a search for lower electronic states (6 atoms): 3 s on 16 vCPUs (AMD EPYC).", "HSE06-D3(BJ) single point of the bulk crystal in our DFT code, with a search for lower electronic states (6 atoms): 53 s on 16 vCPUs (AMD EPYC).", "ωB97M-V single point of the bulk crystal in our DFT code, with a search for lower electronic states (6 atoms): 18 s on one H200."]}